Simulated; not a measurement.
{"formula": "TiGeVO6", "space_group": "P4_2nm", "property": "infrared spectrum", "method": {"name": "r²SCAN+U (U = 1.4 eV on Ti and 1 eV on V), from the harmonic vibrations at Γ and the Born charges, with those charges from Berry phases, and with the electronic permittivity in HSE06", "program": "dft", "known_error": "In our tests of r²SCAN on 200 measured infrared and Raman lines of 41 crystals, half of the frequencies were within 1.6% and nine in ten within 7%, soft ones worst, but no intensity was compared with a measurement; none of those tests was on a magnet."}, "notes": ["In our tests HSE06's electronic permittivity was 5% below the measured one in MnO, and 7 to 25% below PBEsol+U's in four oxides.", "By symmetry, the optical modes are 3B1 + 9B2, seen in Raman spectra alone; 8A1 + 14E, seen in both Raman and infrared spectra; and 3A2, seen in neither.", "Only a few kinds of bond are examined in naming a mode's motion, so it may also stretch others.", "The lines are at their harmonic, transverse frequencies. Stability away from Γ wasn't calculated. Intensities are areas, averaged over directions and for a mole of the formula as it's written. A relative one has the largest as 100, and is null where symmetry forbids the line. Brackets give the direction of the field that is absorbed. Only the main shares of the kinetic energy are given.", "The remaining notes are on the crystal's structure and ground state.", "r²SCAN+U can choose the wrong magnetic order, or give one to a crystal that really has none.", "A U can give moments to a compound with one d electron that really has none, as it does the metal SrVO₃, and VO₂, whose ions really pair."], "caution": "Some of these results are doubtful; see the notes after them.", "values": {"infrared_active_lines": 22, "strongest_line_cm-1": 212, "its_intensity_km_per_mol": 3982, "total_intensity_km_per_mol": 16029, "highest_polar_longitudinal_frequency_cm-1": 847, "lines": [{"frequency_cm-1": 6, "symmetry": "E (⊥ c)", "relative_intensity": 65, "raman_active": true, "kinetic_energy": "V 41%, Ti 40%, O 18%"}, {"frequency_cm-1": 147, "symmetry": "E (⊥ c)", "relative_intensity": 7, "raman_active": true, "kinetic_energy": "Ge 64%"}, {"frequency_cm-1": 158, "symmetry": "B1", "relative_intensity": null, "raman_active": true, "kinetic_energy": "O 100%"}, {"frequency_cm-1": 182, "symmetry": "B2", "relative_intensity": null, "raman_active": true, "kinetic_energy": "Ge 44%, V 25%, Ti 24%"}, {"frequency_cm-1": 212, "symmetry": "E (⊥ c)", "relative_intensity": 100, "raman_active": true, "kinetic_energy": "O 50%, Ti 25%, V 23%"}, {"frequency_cm-1": 229, "symmetry": "A2", "relative_intensity": null, "raman_active": false, "kinetic_energy": "O 100%"}, {"frequency_cm-1": 287, "symmetry": "A2", "relative_intensity": null, "raman_active": false, "kinetic_energy": "O 100%"}, {"frequency_cm-1": 294, "symmetry": "E (⊥ c)", "relative_intensity": 3, "raman_active": true, "kinetic_energy": "Ge 65%"}, {"frequency_cm-1": 313, "symmetry": "E (⊥ c)", "relative_intensity": 2, "raman_active": true, "kinetic_energy": "O 49%, V 34%, Ti 16%"}, {"frequency_cm-1": 313, "symmetry": "B2", "relative_intensity": null, "raman_active": true, "kinetic_energy": "Ge 36%, Ti 32%, O 27%"}, {"frequency_cm-1": 318, "symmetry": "E (⊥ c)", "relative_intensity": 12, "raman_active": true, "kinetic_energy": "O 58%, Ti 32%"}, {"frequency_cm-1": 322, "symmetry": "A1 (∥ c)", "relative_intensity": 96, "raman_active": true, "kinetic_energy": "Ti 50%, O 39%", "motion": "stretches Ti–O"}, {"frequency_cm-1": 336, "symmetry": "E (⊥ c)", "relative_intensity": 2, "raman_active": true, "kinetic_energy": "O 80%"}, {"frequency_cm-1": 350, "symmetry": "B2", "relative_intensity": null, "raman_active": true, "kinetic_energy": "V 44%, O 31%, Ti 21%"}, {"frequency_cm-1": 365, "symmetry": "A1 (∥ c)", "relative_intensity": 29, "raman_active": true, "kinetic_energy": "Ge 69%, O 25%", "motion": "stretches Ge–O"}, {"frequency_cm-1": 388, "symmetry": "E (⊥ c)", "relative_intensity": 4, "raman_active": true, "kinetic_energy": "O 28%, V 26%, Ti 25%"}, {"frequency_cm-1": 391, "symmetry": "B1", "relative_intensity": null, "raman_active": true, "kinetic_energy": "O 100%"}, {"frequency_cm-1": 398, "symmetry": "A1 (∥ c)", "relative_intensity": 6, "raman_active": true, "kinetic_energy": "V 68%, Ti 26%"}, {"frequency_cm-1": 419, "symmetry": "E (⊥ c)", "relative_intensity": 0, "raman_active": true, "kinetic_energy": "O 88%", "motion": "stretches Ti–O"}, {"frequency_cm-1": 426, "symmetry": "B1", "relative_intensity": null, "raman_active": true, "kinetic_energy": "O 100%"}, {"frequency_cm-1": 466, "symmetry": "A2", "relative_intensity": null, "raman_active": false, "kinetic_energy": "O 100%"}, {"frequency_cm-1": 472, "symmetry": "E (⊥ c)", "relative_intensity": 8, "raman_active": true, "kinetic_energy": "O 97%"}, {"frequency_cm-1": 475, "symmetry": "E (⊥ c)", "relative_intensity": 0, "raman_active": true, "kinetic_energy": "O 99%"}, {"frequency_cm-1": 516, "symmetry": "B2", "relative_intensity": null, "raman_active": true, "kinetic_energy": "O 95%", "motion": "stretches Ti–O"}, {"frequency_cm-1": 528, "symmetry": "E (⊥ c)", "relative_intensity": 24, "raman_active": true, "kinetic_energy": "O 95%", "motion": "stretches Ge–O"}, {"frequency_cm-1": 531, "symmetry": "A1 (∥ c)", "relative_intensity": 0, "raman_active": true, "kinetic_energy": "O 100%"}, {"frequency_cm-1": 549, "symmetry": "E (⊥ c)", "relative_intensity": 11, "raman_active": true, "kinetic_energy": "O 90%"}, {"frequency_cm-1": 553, "symmetry": "B2", "relative_intensity": null, "raman_active": true, "kinetic_energy": "O 97%", "motion": "stretches Ge–O"}, {"frequency_cm-1": 582, "symmetry": "A1 (∥ c)", "relative_intensity": 1, "raman_active": true, "kinetic_energy": "O 99%"}, {"frequency_cm-1": 610, "symmetry": "A1 (∥ c)", "relative_intensity": 0, "raman_active": true, "kinetic_energy": "O 98%", "motion": "stretches Ti–O"}, {"frequency_cm-1": 643, "symmetry": "B2", "relative_intensity": null, "raman_active": true, "kinetic_energy": "O 91%", "motion": "stretches Ti–O and Ge–O"}, {"frequency_cm-1": 643, "symmetry": "E (⊥ c)", "relative_intensity": 31, "raman_active": true, "kinetic_energy": "O 90%", "motion": "stretches Ge–O and Ti–O"}, {"frequency_cm-1": 700, "symmetry": "B2", "relative_intensity": null, "raman_active": true, "kinetic_energy": "O 79%", "motion": "stretches Ge–O"}, {"frequency_cm-1": 731, "symmetry": "B2", "relative_intensity": null, "raman_active": true, "kinetic_energy": "O 74%, Ti 18%", "motion": "stretches Ti–O"}, {"frequency_cm-1": 736, "symmetry": "A1 (∥ c)", "relative_intensity": 0, "raman_active": true, "kinetic_energy": "O 100%", "motion": "stretches Ge–O"}, {"frequency_cm-1": 778, "symmetry": "A1 (∥ c)", "relative_intensity": 0, "raman_active": true, "kinetic_energy": "O 99%", "motion": "stretches Ti–O"}, {"frequency_cm-1": 825, "symmetry": "B2", "relative_intensity": null, "raman_active": true, "kinetic_energy": "O 99%", "motion": "stretches Ti–O and Ge–O"}]}, "structure": {"cell": {"a": 4.486, "c": 8.824}, "sites": [["Ti", "2a", 0, 0, 0], ["Ge", "2a", 0, 0, 0.3387], ["V", "2a", 0, 0, 0.6708], ["O", "4c", 0.1911, 0.1911, 0.5029], ["O", "4c", 0.1986, 0.1986, 0.1783], ["O", "4c", 0.2018, 0.2018, 0.8404]], "relaxed_in": "r²SCAN+U (U = 1.4 eV on Ti and 1 eV on V)", "starting_structure": "a calculated one from the Alexandria database"}, "ground_state": {"method": "r²SCAN+U", "program": "dft", "energy_above_hull_meV_per_atom": 16, "magnetic_order": "antiferromagnetic"}, "notes_on_the_results": {"notes": ["The second strongest line, at 322 cm⁻¹, is 96% as strong as the strongest, so a small error could make them change places.", "The Born charges, as means over directions and each element's atoms, are 6.27 for Ti, 4.88 for Ge, 5.84 for V and −2.83 for O. A line's dipole needn't follow from the mean Born charges, since their principal values run from 4.10 to 7.34 for V and from −5.03 to −1.34 for O.", "The polar mode at 6 cm⁻¹ is so soft that a small error in the forces would move it far.", "The lowest vibration at Γ, at 6 cm⁻¹, is too near zero to tell whether the crystal would distort.", "The stiffness against its softest strain is too small, or too uncertain, to tell whether the structure is mechanically stable."]}, "run_times": {"this_property": ["r²SCAN+U finite-difference Γ-point phonons with their ground state (18 atoms, 100 k-points, spin-polarised): 7.0 min on 16 vCPUs (AMD EPYC).", "r²SCAN+U single point with Berry-phase polarisation, 22 runs (18 atoms, 196 k-points, spin-polarised): 19 to 43 s each on 16 vCPUs (AMD EPYC), summing to 10 min.", "HSE06 single point (18 atoms, 32 k-points, spin-polarised): 1.9 min on 16 vCPUs (AMD EPYC).", "HSE06 DFPT permittivity and Born charges with their ground state (18 atoms, 32 k-points, further k-points of its own for the field's response, spin-polarised): 4.2 min on 32 vCPUs (AMD EPYC).", "Together these used 7.3 vCPU-hours."]}}